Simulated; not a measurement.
{"formula": "RbPbTaO4", "space_group": "P2_1/m", "property": "refractive index and optical absorption", "method": {"name": "r²SCAN by independent particles, moved to HSE06's gap, without excitons, local fields, phonons or spin–orbit coupling", "program": "dft", "known_error": "In our tests on 54 crystals with direct gaps over 1.2 eV, it missed the refractive index measured below the gap by 3% on average, while Abbe numbers were about a quarter too high, and absorption near the edge was often only half the measured."}, "notes": ["If p, d or f levels of Pb form a band edge, spin–orbit coupling mixes them, which can brighten a weak or forbidden transition, though not one that parity forbids, and can shrink the spread between polarisations.", "The onsets share the error of HSE06's gap. In our tests on 35 oxides of early transition metals to which it gave over 4 eV, HSE06's gap was always wider than the measured one, mostly an edge of absorption, by 1.0 eV on average.", "Coordinates of k are in the reciprocal axes of the conventional cell.", "The remaining notes are on the crystal's structure and ground state.", "In a wide-gap oxide of Ti, V, Nb, Ta, Mo or W, the gap in r²SCAN is typically 0 to 15% below the measured edge of absorption, by our tests.", "With spin–orbit coupling a gap in r²SCAN is usually too narrow, so it needn't be nearer the real one than the gap without."], "caution": "Some of these results are doubtful; see the notes after them.", "values": {"refractive_index_at_long_wavelengths": 1.79, "electronic_permittivity": 3.22, "refractive_index_at_589_nm": 1.83, "refractive_index_at_589_nm_by_polarisation": {"nearly perpendicular to the ab plane": 1.79, "along b": 1.84, "at 10° from a": 1.86}, "birefringence_at_long_wavelengths": 0.061, "birefringence_at_589_nm": 0.069, "abbe_number": 30, "onset_of_direct_absorption_at_1_per_μm_eV": 4.76, "onset_above_band_gap_eV": 0.06, "onset_of_direct_absorption_at_10_per_μm_eV": 5.43, "direct_absorption_at_589_nm_per_μm": 0, "efficiency_of_an_ideal_solar_cell_0.5_μm_thick_by_direct_absorption_percent": 0.0}, "structure": {"cell": {"a": 6.759, "b": 6.305, "c": 8.079, "beta": 115.45}, "sites": [["Rb", "2e", 0.192, 0.25, 0.4637], ["Pb", "2e", 0.333, 0.25, 0.0553], ["Ta", "2e", 0.7834, 0.25, 0.7939], ["O", "2e", 0.937, 0.25, 0.6581], ["O", "2e", 0.9899, 0.25, 0.0389], ["O", "4f", 0.3972, 0.5099, 0.2583]], "relaxed_in": "r²SCAN", "starting_structure": "a calculated one from the Alexandria database"}, "ground_state": {"method": "r²SCAN", "program": "dft", "energy_above_hull_meV_per_atom": 112, "magnetic_order": "none"}, "notes_on_the_results": {"notes": ["Every transition is moved up by 0.71 eV, which makes the least direct gap 4.75 eV, as in HSE06. The band gap in HSE06 is 4.70 eV, and without phonons nothing is absorbed between the two.", "The transition across r²SCAN's least direct gap, at a point near k = (0.5, 0.25, 0), is weak: its Kane energy 2|p|²/m is 0.34 eV, as a mean over polarisations. The first transition at that point whose mean Kane energy is 1 eV or more lies 0.72 eV higher.", "Some polarisation reaches 1 per μm at 4.75 eV, and at 5.11 eV all of them do, a spread of 0.37 eV. The first polarisation lies along b and the last at 13° from c, 90° apart.", "Up to 12 eV, the mean ε₂, smoothed by 0.1 eV, has a peak of 5.3 at 7.9 eV.", "Spin–orbit coupling, which is left out, narrows the least direct gap by 0.14 eV, and may move the onsets by as much."]}, "run_times": {"this_property": ["HSE06 single point with band energies (14 atoms, 3×3×3 k-mesh, bands at 10 k-points): 26 s on 16 vCPUs (Intel Xeon).", "r²SCAN single point with independent-particle optics (14 atoms, 60 k-points, 30-point k-mesh for the optics, 129 bands, k·p interpolation between the k-points): 87 s on 4 vCPUs (Intel Xeon).", "r²SCAN single point with independent-particle optics (14 atoms, 60 k-points, 1 k-point for the optics, 41 empty bands): 32 s on 4 vCPUs (Intel Xeon).", "Together these used 15 vCPU-minutes."]}}